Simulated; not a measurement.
{"formula": "Ti4CuGaN2", "space_group": "P-6m2", "property": "optical response and colour of a metal", "method": {"name": "r²SCAN", "program": "dft", "known_error": "In our tests on 21 metals, its reflectance near 633 nm missed the measured one by 4 percentage points in the median, but by 19 to 28 in copper, TiN and AuAl₂, and in an earlier test by 38 in VN."}, "notes": ["The spectrum is that of independent particles, without local fields or spin–orbit coupling. The free electrons' damping isn't calculated, but taken as 0.1 eV. The transitions between bands are smeared by 0.1 eV, and their lifetimes, which would smooth peaks and dips, are left out.", "A reflectance is a flat surface's at normal incidence, and the colour is that of its mirror reflection in daylight. They and ε are means over polarisations. The film is free-standing and has that mean ε, and the sunlight is AM1.5G. The sphere is far smaller than the wavelength, and a value for a range is a mean over photon energy. The dip is the lowest clear local minimum from 390 to 750 nm, and its place is only rough.", "The lowest plasmon is taken as the first energy at which ε₁ rises through zero with an ε₂ under 2, or under 5 if that zero is sharp. The strongest peak of energy loss can lie far higher. Over 8 eV ε₁ often grazes zero, so the plasmon can be many eV wide, and another zero could have counted. Its energy hasn't been tested against measurement."], "structure": {"cell": {"a": 2.983, "c": 13.124}, "sites": [["Ti", "2g", 0, 0, 0.335], ["Ti", "2h", "1/3", "2/3", 0.1588], ["Cu", "1a", 0, 0, 0], ["Ga", "1d", "1/3", "2/3", 0.5], ["N", "2i", "2/3", "1/3", 0.2468]], "relaxed_in": "r²SCAN", "starting_structure": "a calculated one from the Open Quantum Materials Database"}, "values": {"unscreened_plasma_energy_of_free_electrons_eV": 3.21, "least_unscreened_plasma_energy_over_polarisations_eV": 2.48, "polarisation_of_plasmon_and_onset": "across c", "lowest_plasmon_eV": 15.71, "interband_onset_eV": null, "reflectance_percent": {"450 nm": 52, "550 nm": 50, "633 nm": 50, "650 nm": 50}, "permittivity_at_633_nm": {"ε1": 2.7, "ε2": 19}, "dip_in_reflectance": {"wavelength_nm": 600, "reflectance_percent": 48}, "interband_ε2": {"0.5 eV": 41, "0.75 eV": 43, "1 eV": 42, "1.25 eV": 35, "1.5 eV": 23, "2 eV": 18, "3 eV": 13, "5 eV": 11}, "colour_CIELAB": {"L*": 76, "a*": -1, "b*": -2, "C*": 3}, "sunlight_absorbed_by_an_opaque_piece_percent": 44, "daylight_through_a_10_nm_film_percent": 24, "width_of_hyperbolic_range_eV": 0.0, "absorption_of_a_small_sphere_in_water_um2_per_um3": {"400 to 700 nm": 14, "700 to 1350 nm": 5.4}, "mean_interband_ε2_from_800_to_2500_nm": 37}, "ground_state": {"method": "r²SCAN", "program": "dft", "energy_above_hull_meV_per_atom": 73, "magnetic_order": "none"}, "notes_on_the_results": {"notes": ["The free electrons' plasma energy is 3.21 eV (3.5 across c and 2.5 along c). The plasmon is given for light polarised across c, where the crystal conducts best. That polarisation's ε₁ first rises through zero at 0.57 eV, but with an ε₂ of 43 that is too damped to count as a plasmon. The lowest zero that is sharp, or has little loss, is the plasmon at 15.71 eV.", "Up to 8 eV, the mean ε₂ of the transitions between bands has local peaks of 51 at 0.9 eV and 12 at 5.2 eV. For light polarised across c, the ε₂ of the transitions between bands is already over 1 at 0.3 eV, the lowest energy that is looked at, so no onset is given. A clear window, in which it stays under 1 just above the plasmon, is looked for only where the plasmon lies under 5 eV.", "At 633 nm, by axis, ε is 2.6 + 22i across c and 2.7 + 12i along c. Depending on the polarisation, it reflects 53% across c and 42% along c, a contrast of 11 points.", "Between 0.5 and 5 eV, a small sphere of it in water absorbs with its most prominent peak at 3.66 eV, where its cross-section for each volume is 42 μm² per μm³ and ε is −1.1 + 7.7i for the polarisation that absorbs most. The sphere's plasmon needs ε₁ near −3.5 and a small ε₂.", "From 2.79 eV to 3.74 eV, ε₁ is negative for one polarisation and positive for another, and that is the widest of several such stretches. But to count as hyperbolic it has to be larger in size than ε₂ in both, and no such range is 0.05 eV wide. Within that stretch it comes nearest at 3.12 eV, where ε is −2.0 + 14i across c and 0.98 + 12i along c."]}, "run_times": {"this_property": ["r²SCAN single point with independent-particle optics (8 atoms, 900 k-points, 99 bands, k·p interpolation between the k-points): 49 s on 4 vCPUs (AMD EPYC)."]}}